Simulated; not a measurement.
{"formula": "ZnSeO3", "space_group": "Pnma", "property": "point defect", "of": {"defect": "N on O's site", "site": ["O", "8d", 0.1878, 0.0777, 0.3679]}, "method": {"name": "r²SCAN supercell at one k-point, searched from several starting structures in PBEsol, relaxed in VASP, given its energies by single points in our DFT code, corrected for its size, and set against HSE06's band edges", "program": "VASP 6.6.1 for the supercells' structures, with our DFT code for their energies, our DFT code for the band edges and the permittivity, and pydefect 0.10.1 for the correction", "known_error": "Twenty-four acceptors' levels were 0.26 eV from measured ones on average, and mostly too deep; formation energies were 0.5 eV off for Schottky and Frenkel pairs, nearly all in halides, and a like calculation of neutral oxygen vacancies was 0.8 eV off. All those tests but the oxygen vacancies' had VASP's energies for the supercells, and not our DFT code's. The cells weren't relaxed again in our DFT code, which would usually change the energies only slightly. A capture's relaxation and emission peak are more sensitive to that."}, "notes": ["N₂ and O₂ are taken as no richer than at 1000 K and 1 bar, and all else is at 0 K.", "Each charge's spin was chosen at a k-point that splits degenerate levels, and in PBEsol unless another came close there, so a higher one may be the true one. Only the nearest neighbours are listed, so longer bonds may be left out. HSE06 often makes so wide a gap too narrow, by a few tenths of an eV or, in the widest, by over 2 eV, so levels may lie further from one edge or both than is given, and one just inside the true gap may be missed. The edges' error also passes into the formation energies of charged states, and of those with a shallow or localised carrier.", "The remaining notes are on the crystal's structure and ground state.", "A real form can lie above another if it is made at high pressure or temperature. DFT can also misrank two forms, as r²SCAN puts rutile above anatase, and hcp Co above bcc.", "The gap in r²SCAN is typically 20 to 30% too narrow, by our tests."], "caution": "Some of these results are doubtful; see the notes after them.", "values": {"host_band_gap_eV": 5.18, "stable_charges": null, "transition_levels": [{"charges": "+3/+1", "above_valence_band_eV": null, "below_conduction_band_eV": null}, {"charges": "+1/0", "above_valence_band_eV": null, "below_conduction_band_eV": null}, {"charges": "0/-1", "above_valence_band_eV": 1.71, "below_conduction_band_eV": 3.47}], "formation_energy_with_fermi_level_at_valence_band_top_eV": {"+3": null, "+2": null, "+1": null, "0": 4.04, "-1": 5.74}, "formation_energy_with_fermi_level_in_mid_gap_eV": 3.15, "growth_for_these_energies": {"favours_the_defect": "most", "chemical_potentials_from_elements_at_0_K_eV": {"N": -1.03, "O": -1.24}, "in_equilibrium_with": ["N₂ gas at 1000 K and 1 bar", "elemental Se", "solid ZnO from the Materials Project"]}, "unpaired_electrons": {"+3": null, "+1": 0, "0": 1, "-1": 0}, "capture_of_a_carrier": {"charge_before": 0, "captures": "electron", "zero_phonon_line_eV": 3.47, "relaxation_energy_eV": 1.07, "mean_phonon_energy_meV": 54, "huang_rhys_factor": 19.9, "classical_barrier_to_nonradiative_capture_eV": 1.33, "emission_peak_if_radiative_eV": 2.39, "emission_width_at_300_K_eV": 0.64}}, "structure": {"cell": {"a": 5.929, "b": 7.661, "c": 5.046}, "sites": [["Zn", "4a", 0, 0, 0], ["Se", "4c", 0.0271, 0.25, 0.484], ["O", "4c", 0.0743, 0.25, 0.8203], ["O", "8d", 0.1878, 0.0777, 0.3679]], "relaxed_in": "r²SCAN", "starting_structure": "a calculated one from the Materials Project"}, "ground_state": {"method": "r²SCAN", "program": "our DFT code", "energy_above_hull_meV_per_atom": 44, "magnetic_order": "none"}, "notes_on_the_results": {"notes": ["Charges from +3 to −1 were calculated, in a supercell of 80 atoms whose images lie 10.1 Å apart. There, at one mean-value k-point, away from Γ, VASP relaxed 17 defect structures with PBEsol, and then, with r²SCAN, the best at each charge that the defect held. A relaxation stops, often at its first step in the second functional, once it is predicted to gain under 4 meV more in the first or 8 meV in the second, and that gain is counted. One that runs out of steps may have up to 50 meV left. The size correction (after Kumagai and Oba) uses a static permittivity of 10 to 21 by axis. Of two sites it is on the one that is lowest at a charge of −1, by 0.00 eV in PBEsol. Its other charges were started only there, and on another site its levels may differ.", "Aligned by the mean electrostatic potential, HSE06's valence-band top lies 0.59 eV below r²SCAN's, and its conduction-band bottom 0.41 eV above r²SCAN's, whose gap is 4.18 eV with the supercell's settings. Unless it is said below, a deep level stays put while those edges move, so its depth changes by that edge's shift.", "The formation energies and levels are from single points in our DFT code with r²SCAN, at the same k-point, on the structures that VASP relaxed: the perfect cell's and the defect's at charges of +3, +2, +1, 0 and −1. The elements' energies are our DFT code's too, as the chemical potentials are. The structures, the spins, the orbitals that decide which states count and the relaxation that follows a capture are VASP's. So are r²SCAN's own gap and band edges above, and the energy by which the perfect crystal traps a carrier, which therefore compares only roughly with the energies here.", "At a charge of −1, it has 1 Se at 1.71 Å and 2 Zn at 1.97 to 2.05 Å, where O had 1 Se at 1.73 Å and 2 Zn at 2.06 to 2.25 Å. At a charge of 0, with one unpaired electron and 75% of the atoms' spin on one N, it has 1 Se at 1.82 Å and 2 Zn at 2.04 to 2.12 Å, where O had 1 Se at 1.73 Å and 2 Zn at 2.06 to 2.25 Å. At a charge of +3, with two unpaired electrons and 78% of the atoms' spin on one N and one O, it has 1 O at 1.25 Å, where O had 1 Se at 1.73 Å and 1 Zn at 2.06 Å (of which 1 Zn is now 2.35 Å away and 1 Se is now 2.21 Å away), and lies 0.8 Å off the site, and one Se atom has moved 1.1 Å off its site.", "At a charge of +1 it or the atoms near it can rearrange, but the best such structure that was found misses being stable by 0.32 eV where it comes nearest: it has 1 O at 1.54 Å, 1 Se at 1.82 Å and 1 Zn at 2.12 Å, where O had 1 Se at 1.73 Å and 1 Zn at 2.06 Å, and lies 0.4 Å off the site, and one O atom has moved 0.7 Å towards the defect's site.", "At a charge of 0 the defect can capture an electron from the conduction-band bottom, which frees 3.47 eV. The atoms then move, by 2.4 amu^½ Å in mass-weighted distance, and give 1.07 eV to phonons, so the emission peaks at 2.39 eV. Of that relaxation, 0.35 eV is the correction for the cell's size, mostly for the ions' polarisation beyond it. The motion and its forces are only those within the cell. By the forces that set off that motion, the phonons' mean energy is 54 meV, and so the Huang–Rhys factor is 20. That makes the band 0.57 eV wide at half its height in the cold, and 0.64 eV at 300 K. The two states' parabolas cross 1.3 eV up, which is the classical barrier to capture without light. Any error in HSE06's gap passes into these energies. Stiff modes rule the phonons' mean energy, so the Huang–Rhys factor is a lower bound. The electron is taken from its band's edge, though by this method it first traps itself in this crystal, by 1.12 eV, which would lower the zero-phonon line by as much. In our tests in GaN, this method's emission peaks were 0.15 to 0.9 eV too low.", "The closed shell at a charge of +1 came out unstable beside a stable open one, from whose structure it wasn't started. So a lower form or spin of it may have been missed, and its energy and levels aren't settled.", "These numbers aren't settled, and are only for information. With the Fermi level at the valence-band top, the formation energy came out at 3.43 eV at a charge of +1.", "With two or more holes, this defect may have a lower structure than the search found, since the atoms around it can then bond or move in more ways than were tried. So the values that this is likeliest to change aren't given, and the others are for the structures that were found.", "The remaining notes are on the crystal's structure and ground state.", "The crystal lies 44 meV per atom above another structure of this formula, a measured one (COD 9017370) in space group Pbca."]}, "run_times": {"this_property": ["Our DFT code, r²SCAN single point (20 atoms, 54 k-points): 9 s on 4 vCPUs (Intel Xeon 6975P-C).", "Our DFT code, HSE06 single point with band energies (20 atoms, 24 k-points, bands at 3 k-points): 77 s on 16 vCPUs (Intel Xeon).", "Our DFT code, r²SCAN single point with band energies (20 atoms, 96 k-points, bands at 4 k-points): 12 s on 4 vCPUs (Intel Xeon).", "Our DFT code, r²SCAN DFPT Γ-point phonons, permittivity and Born charges with their ground state (20 atoms, 54 k-points, further k-points of its own for the field's response): 56 s on 16 vCPUs (AMD EPYC).", "pydefect, finite-size charge corrections, 21 runs: 2 to 3 s each on 4 vCPUs (AMD EPYC), summing to 50 s.", "Our DFT code, r²SCAN single point, 6 runs (80 atoms, 1 k-point): from 50 s (charged cell) to 1.7 min (spin-polarised) on 4 vCPUs (Intel Xeon), summing to 7.7 min.", "Its runs, timed or not, include those on the perfect crystal, and any on an element, but not those behind its hull of competing phases."]}}